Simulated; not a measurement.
{"formula": "Hf3Fe2Ru", "space_group": "P4/mmm", "property": "optical response and colour of a metal", "method": {"name": "r²SCAN", "program": "dft", "known_error": "In our tests on 21 metals, its reflectance near 633 nm missed the measured one by 4 percentage points in the median, but by 19 to 28 in copper, TiN and AuAl₂, and in an earlier test by 38 in VN."}, "notes": ["The spectrum is that of independent particles, without local fields or spin–orbit coupling. The free electrons' damping isn't calculated, but taken as 0.1 eV. The transitions between bands are smeared by 0.1 eV, and their lifetimes, which would smooth peaks and dips, are left out.", "A reflectance is a flat surface's at normal incidence, and the colour is that of its mirror reflection in daylight. They and ε are means over polarisations. The film is free-standing and has that mean ε, and the sunlight is AM1.5G. The sphere is far smaller than the wavelength, and a value for a range is a mean over photon energy. The dip is the lowest clear local minimum from 390 to 750 nm, and its place is only rough.", "These are the figures of the magnetic order that is given, and can change much with that order. The plasma energy and colour can be far off if the moments are false.", "The lowest plasmon is taken as the first energy at which ε₁ rises through zero with an ε₂ under 2, or under 5 if that zero is sharp. The strongest peak of energy loss can lie far higher. Over 8 eV ε₁ often grazes zero, so the plasmon can be many eV wide, and another zero could have counted. Its energy hasn't been tested against measurement.", "The remaining notes are on the crystal's structure and ground state.", "r²SCAN puts the magnetic metals Cr, Fe and Co too low in energy beside many of their compounds, so one that has been made can seem unstable, most of all where that element is among its competing phases.", "r²SCAN can give a metal moments that are too large, or that the real one lacks, and can choose the wrong order."], "values": {"unscreened_plasma_energy_of_free_electrons_eV": 3.4, "least_unscreened_plasma_energy_over_polarisations_eV": 3.03, "polarisation_of_plasmon_and_onset": "across c", "lowest_plasmon_eV": 13.06, "interband_onset_eV": null, "reflectance_percent": {"450 nm": 51, "550 nm": 47, "633 nm": 48, "650 nm": 48}, "permittivity_at_633_nm": {"ε1": 9.3, "ε2": 19}, "dip_in_reflectance": {"wavelength_nm": 540, "reflectance_percent": 47}, "interband_ε2": {"0.5 eV": 53, "0.75 eV": 35, "1 eV": 30, "1.25 eV": 28, "1.5 eV": 25, "2 eV": 20, "3 eV": 21, "5 eV": 13}, "colour_CIELAB": {"L*": 75, "a*": 2, "b*": -2, "C*": 3}, "sunlight_absorbed_by_an_opaque_piece_percent": 46, "daylight_through_a_10_nm_film_percent": 23, "width_of_hyperbolic_range_eV": 0.0, "absorption_of_a_small_sphere_in_water_um2_per_um3": {"400 to 700 nm": 9.9, "700 to 1350 nm": 4.9}, "mean_interband_ε2_from_800_to_2500_nm": 33}, "structure": {"cell": {"a": 3.183, "c": 9.449}, "sites": [["Hf", "1a", 0, 0, 0], ["Hf", "2g", 0, 0, 0.3271], ["Fe", "2h", 0.5, 0.5, 0.1645], ["Ru", "1d", 0.5, 0.5, 0.5]], "relaxed_in": "r²SCAN", "starting_structure": "a calculated one from the Alexandria database"}, "ground_state": {"method": "r²SCAN", "program": "dft", "energy_above_hull_meV_per_atom": 42, "magnetic_order": "antiferromagnetic"}, "notes_on_the_results": {"notes": ["The free electrons' plasma energy is 3.40 eV (3.6 across c and 3.0 along c). The plasmon is given for light polarised across c, where the crystal conducts best. That polarisation's ε₁ first rises through zero at 0.87 eV, but with an ε₂ of 33 that is too damped to count as a plasmon. The lowest zero that is sharp, or has little loss, is the plasmon at 13.06 eV.", "For light polarised across c, the ε₂ of the transitions between bands is already over 1 at 0.3 eV, the lowest energy that is looked at, so no onset is given. A clear window, in which it stays under 1 just above the plasmon, is looked for only where the plasmon lies under 5 eV.", "At 633 nm, depending on the polarisation, it reflects 46% across c and 51% along c, a contrast of 5 points.", "The absorption of a small sphere of it in water has no strong, clear peak between 0.5 and 5 eV, but rises to 41 μm² per μm³ by 5 eV. The sphere's plasmon needs ε₁ near −3.5 and a small ε₂.", "From 4.22 eV to 4.77 eV, ε₁ is negative for one polarisation and positive for another, and that is the widest of several such stretches. But to count as hyperbolic it has to be larger in size than ε₂ in both, and no such range is 0.05 eV wide. Within that stretch it comes nearest at 4.40 eV, where ε is −1.9 + 13i across c and 1.2 + 13i along c."]}, "run_times": {"this_property": ["r²SCAN single point with independent-particle optics (6 atoms, 968 k-points, 484-point k-mesh for the optics, 124 bands, k·p interpolation between the k-points, spin-polarised): 2.7 min on 4 vCPUs (AMD EPYC)."]}}